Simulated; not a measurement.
{"formula": "Ga2TeS2", "space_group": "Cc", "property": "point defect", "of": {"defect": "S on Te's site"}, "method": {"name": "r²SCAN+rVV10 supercell at one k-point, searched from several starting structures in PBEsol, corrected for its size, and set against HSE06's band edges", "program": "VASP 6.6.1, with our DFT code for the band edges and the permittivity, and pydefect 0.10.1 for the correction"}, "notes": ["Charges from +2 to −2 were calculated, in a supercell of 50 atoms whose images lie 10.5 Å apart. There, at one mean-value k-point, away from Γ, VASP relaxed 19 defect structures with PBEsol, and then, with r²SCAN+rVV10, the best at each charge that the defect held. A relaxation stops, often at its first step in the second functional, once it is predicted to gain under 4 meV more in the first or 8 meV in the second, and that gain is counted. One that runs out of steps may have up to 50 meV left. The size correction (after Kumagai and Oba) uses a static permittivity of 9.4 to 14.1 by axis.", "An electron that might trap itself beside it wasn't sought. Only the nearest neighbours are listed, so longer bonds may be left out.", "The remaining notes are on the crystal's structure and ground state.", "The gap in r²SCAN+rVV10 is typically 20 to 30% too narrow, by our tests.", "With spin–orbit coupling a gap in r²SCAN+rVV10 is usually too narrow, so it needn't be nearer the real one than the gap without."], "caution": "Some of these results are doubtful; see the notes after them.", "structure": {"cell": {"a": 11.956, "b": 6.483, "c": 7.385, "beta": 119.77}, "sites": [["Ga", "4a", 0, 0.0707, 0], ["Ga", "4a", 0.1481, 0.4065, 0.4809], ["Te", "4a", 0.3529, 0.3598, 0.0979], ["S", "4a", 0.0313, 0.4126, 0.1149], ["S", "4a", 0.1877, 0.0886, 0.6061]], "relaxed_in": "r²SCAN+rVV10", "starting_structure": "a calculated one from the Open Quantum Materials Database"}, "values": {"stable_charges": null, "transition_levels": null, "formation_energy_with_fermi_level_at_valence_band_top_eV": null, "formation_energy_with_fermi_level_in_mid_gap_eV": null}, "ground_state": {"method": "r²SCAN+rVV10", "program": "our DFT code", "energy_above_hull_meV_per_atom": 58, "magnetic_order": "none"}, "notes_on_the_results": {"notes": ["The band edges are HSE06's, by our DFT code, 2.5 eV apart. Aligned by the mean electrostatic potential, HSE06's valence-band top lies 0.32 eV below r²SCAN+rVV10's, and its conduction-band bottom 0.24 eV above r²SCAN+rVV10's, whose gap is 1.97 eV with the supercell's settings. These values leave out spin–orbit coupling, which narrows the ground state's gap by 0.11 eV. Unless it is said below, a deep level stays put while those edges move, so its depth changes by that edge's shift.", "The defect's levels aren't settled, since at a charge of −2 the whole cell rearranged. Started from the same rearrangement, the perfect supercell gains nothing that matters in PBEsol, so the rearrangement is the defect's own, and reaches too far for this cell.", "The study goes on without counting those runs of the defect, so none of the numbers below is settled. As the Fermi level rises through the gap, the defect's charge goes from 0 to −1. (0/−1) lies 2.48 eV above the valence-band top and 0.05 eV below the conduction-band bottom.", "At a charge of 0, it has 3 Ga at 2.32 to 2.37 Å, where Te had 3 Ga at 2.60 to 2.63 Å, and lies 0.4 Å off the site. At a charge of −1, with one unpaired electron and 37% of the atoms' spin on one Ga, it has 3 Ga at 2.31 to 2.35 Å, where Te had 3 Ga at 2.60 to 2.63 Å, and lies 0.4 Å off the site.", "Formation energy, not settled: 0.00 eV with the Fermi level in mid-gap (0.00 eV at the valence-band top and −0.05 eV at the conduction-band bottom), under the conditions of growth that favour the defect most, with chemical potentials, counted from the elements at 0 K, of −0.72 eV for S and 0.00 eV for Te, in equilibrium with solid Ga₂S₃ from the Materials Project and solid Ga₂Te₃ from the Materials Project. Where the energy is below zero, the defect would form until it had moved the Fermi level. These energies put the crystal 40 meV per atom above its competing phases of other formulas, so it is taken as level with them, which narrows the chemical potentials' range or fixes them.", "At a charge of −2 at least one starting structure didn't settle, or rearranged the whole cell, and is left out.", "These further numbers aren't settled. Another state at a charge of −2 isn't counted, since the whole cell rearranged. If it is counted, then by r²SCAN+rVV10's own states, at +2, 0, −1 and −2, (0/−2) lies 0.16 eV below the conduction-band bottom.", "The remaining notes are on the crystal's structure and ground state.", "The crystal lies 58 meV per atom above another structure of this formula, one from the Materials Project in space group I4_1md."], "on_the_method": {"known_error": "This sort of defect wasn't checked systematically, but donors' levels deeper than 0.1 eV were 0.4 eV from measured ones on average, and anion vacancies' 0.6 eV; formation energies were 0.5 eV off for Schottky and Frenkel pairs, nearly all in halides, and a like calculation of neutral oxygen vacancies was 0.8 eV off."}}, "run_times": {"this_property": ["Our DFT code, r²SCAN single point, 2 runs (10 atoms): 8 s (36 k-points) and 23 s (180 k-points) on 4 vCPUs (AMD EPYC).", "Our DFT code, r²SCAN single point with band energies (10 atoms, 36 k-points, bands at 90 k-points): 10 s on 16 vCPUs (AMD EPYC).", "Our DFT code, r²SCAN single point with band energies, 3 runs (10 atoms): from 8 s (36 k-points, bands at 5 k-points) to 23 s (100 k-points, bands at 4 k-points) on 4 vCPUs, summing to 42 s.", "Our DFT code, HSE06 single point with band energies (10 atoms, 36 k-points, bands at 1 k-point): 84 s on 16 vCPUs (Intel Xeon).", "Our DFT code, r²SCAN DFPT Γ-point phonons, permittivity and Born charges with their ground state (10 atoms, 60 k-points, further k-points of its own for the field's response): 44 s on 16 vCPUs (AMD EPYC).", "pydefect, finite-size charge corrections, 22 runs: 2 to 5 s each on 4 vCPUs, summing to 59 s.", "Its runs, timed or not, include those on the perfect crystal, and any on an element, but not those behind its hull of competing phases."]}}